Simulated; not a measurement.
{"formula": "C8H8Br2F2", "space_group": "P2_1/c", "property": "Bader charges", "method": {"name": "r²SCAN+rVV10, with Bader's analysis of the density", "program": "our DFT code", "known_error": "In our tests on over 100 crystals, our DFT code's and VASP's mean charges of an element differed by 0.01 e in the median, and by about 0.3 e at most, in perchlorates, where our DFT code's match a calculation with all the electrons."}, "notes": ["Sites are numbered by element in the order of the structure's list, and are given only where an element's atoms differ by 0.05 e or more.", "A Bader charge is not an oxidation state: in a salt it's usually smaller, and in an alloy it also counts how the atoms share the space.", "Our own script averages the atoms' charges, and gives any maximum of the density on a bond between two like atoms of a non-metal or metalloid to those atoms.", "The remaining notes are on the crystal's structure and ground state.", "In a crystal of molecules, the gap in r²SCAN+rVV10 was typically 35 to 45% narrower than by G₀W₀ in our tests."], "values": {"mean_charges_e": {"C": 0.13, "H": 0.06, "Br": -0.08, "F": -0.68}, "charges_of_unlike_sites_e": {"C1": -0.02, "C2": -0.01, "C3": 0.49, "C4": 0.05, "H1": 0.09, "H2": 0.05, "H3": 0.08, "H4": 0.04}, "mean_basin_volumes_Å3": {"C": 8.1, "H": 6.3, "Br": 33.8, "F": 15.1}}, "structure": {"cell": {"a": 6.103, "b": 6.289, "c": 11.881, "beta": 109.32}, "sites": [["C", "4e", 0.0881, 0.0297, 0.3977], ["C", "4e", 0.1032, 0.1343, 0.608], ["C", "4e", 0.1542, 0.5603, 0.1815], ["C", "4e", 0.1947, 0.1687, 0.5058], ["H", "4e", 0.0983, 0.2241, 0.159], ["H", "4e", 0.1673, 0.1648, 0.9785], ["H", "4e", 0.2045, 0.5167, 0.8499], ["H", "4e", 0.3828, 0.1435, 0.538], ["Br", "4e", 0.3481, 0.7184, 0.6534], ["F", "4e", 0.1996, 0.5376, 0.302]], "relaxed_in": "r²SCAN+rVV10", "starting_structure": "a measured one from the Crystallography Open Database"}, "ground_state": {"method": "r²SCAN+rVV10", "program": "our DFT code", "energy_above_hull_meV_per_atom": 263, "magnetic_order": "none"}, "notes_on_the_results": {"notes": ["The remaining notes are on the crystal's structure and ground state.", "Its volume ends 7% smaller than in the measured structure from which it began. The calculation leaves out thermal and zero-point expansion."]}, "run_times": {"this_property": ["Our DFT code, r²SCAN+rVV10 single point with Bader charges (40 atoms, 90 k-points): 48 s on 16 vCPUs (AMD EPYC)."]}}